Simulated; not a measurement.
{"formula": "Y6Ge2PS3", "space_group": "C2/m", "property": "optical response and colour of a metal", "method": {"name": "r²SCAN", "program": "dft", "known_error": "In our tests on 21 metals, its reflectance near 633 nm missed the measured one by 4 percentage points in the median, but by 19 to 28 in copper, TiN and AuAl₂, and in an earlier test by 38 in VN."}, "notes": ["The spectrum is that of independent particles, without local fields or spin–orbit coupling. The free electrons' damping isn't calculated, but taken as 0.1 eV. The transitions between bands are smeared by 0.1 eV, and their lifetimes, which would smooth peaks and dips, are left out.", "A reflectance is a flat surface's at normal incidence, and the colour is that of its mirror reflection in daylight. They and ε are means over polarisations. The film is free-standing and has that mean ε, and the sunlight is AM1.5G. The sphere is far smaller than the wavelength, and a value for a range is a mean over photon energy.", "The lowest plasmon is taken as the first energy at which ε₁ rises through zero with an ε₂ under 2, or under 5 if that zero is sharp. The strongest peak of energy loss can lie far higher. Over 8 eV ε₁ often grazes zero, so the plasmon can be many eV wide, and another zero could have counted. Its energy hasn't been tested against measurement."], "values": {"unscreened_plasma_energy_of_free_electrons_eV": 3.29, "least_unscreened_plasma_energy_over_polarisations_eV": 3.15, "polarisation_of_plasmon_and_onset": "none, as they are those of the mean ε", "lowest_plasmon_eV": 16.52, "interband_onset_eV": null, "reflectance_percent": {"450 nm": 31, "550 nm": 32, "633 nm": 35, "650 nm": 35}, "permittivity_at_633_nm": {"ε1": 4.8, "ε2": 9.0}, "interband_ε2": {"0.5 eV": 2.0, "0.75 eV": 3.3, "1 eV": 6.1, "1.25 eV": 8.4, "1.5 eV": 9.8, "2 eV": 8.7, "3 eV": 7.6, "5 eV": 7.0}, "colour_CIELAB": {"L*": 64, "a*": 2, "b*": 2, "C*": 3}, "sunlight_absorbed_by_an_opaque_piece_percent": 63, "daylight_through_a_10_nm_film_percent": 47, "width_of_hyperbolic_range_eV": 0.0, "absorption_of_a_small_sphere_in_water_um2_per_um3": {"400 to 700 nm": 16, "700 to 1350 nm": 7.2}, "mean_interband_ε2_from_800_to_2500_nm": 6.1}, "structure": {"cell": {"a": 17.552, "b": 4.032, "c": 8.051, "beta": 103.16}, "sites": [["Y", "4i", 0.1646, 0, 0.0852], ["Y", "4i", 0.1669, 0, 0.581], ["Y", "4i", 0.4981, 0, 0.7555], ["Ge", "4i", 0.3337, 0, 0.6682], ["P", "2a", 0, 0, 0], ["S", "2c", 0, 0, 0.5], ["S", "4i", 0.3347, 0, 0.1659]], "relaxed_in": "r²SCAN", "starting_structure": "a calculated one from the Alexandria database"}, "ground_state": {"method": "r²SCAN", "program": "dft", "energy_above_hull_meV_per_atom": 15, "magnetic_order": "none"}, "notes_on_the_results": {"notes": ["The free electrons' plasma energy is 3.29 eV (3.4 along b, 3.3 at 38° from c and 3.1 at 25° from a). The mean ε₁ first rises through zero at 0.83 eV, but with an ε₂ of 5.8 that is too damped to count as a plasmon. The lowest zero that is sharp, or has little loss, is the plasmon at 16.52 eV.", "Up to 8 eV, the mean ε₂ of the transitions between bands has a local peak of 9.7 at 1.6 eV. It is already over 1 at 0.3 eV, the lowest energy that is looked at, so no onset is given. A clear window, in which it stays under 1 just above the plasmon, is looked for only where the plasmon lies under 5 eV.", "At 633 nm, depending on the polarisation, the reflectance runs from 33 to 36%, a contrast of 2 points by the unrounded values.", "Between 0.5 and 5 eV, a small sphere of it in water absorbs with its most prominent peak at 0.78 eV, where its cross-section for each volume is 16 μm² per μm³ and ε is −3.9 + 3.6i for the polarisation that absorbs most. By 5 eV that cross-section has risen further, to 40. The sphere's plasmon needs ε₁ near −3.5 and a small ε₂.", "From 6.54 eV to 7.45 eV, ε₁ is negative for one polarisation and positive for another, and that is the widest of several such stretches. But to count as hyperbolic it has to be larger in size than ε₂ in both, and no such range is 0.05 eV wide. Within that stretch it comes nearest at 7.14 eV, where ε is −1.2 + 6.6i along b and 1.3 + 7.0i at 34° from c."]}, "run_times": {"this_property": ["r²SCAN single point with independent-particle optics (12 atoms, 240 k-points, 120-point k-mesh for the optics, 168 bands, k·p interpolation between the k-points): 56 s on 16 vCPUs (AMD EPYC)."]}}